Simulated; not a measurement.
{"formula": "Sr2CaAu2", "space_group": "P4/mbm", "property": "relaxed structure and formation energy", "method": {"name": "r²SCAN", "program": "dft", "known_error": "On alloys and other crystals with few anions or none in our tests, it missed measured formation enthalpies by 0.05 eV per atom and volumes by 1.5% on average. Its competing phases and elements may have used any of our builds. Put on one zero, their energies agreed within 0.13 meV per atom in nine of ten, but about one magnetic run in fifty ended in another state."}, "notes": ["A learned potential took the relaxation's first steps, and DFT finished it. No distortion of lower symmetry was looked for, except any that an order of spins or orbitals brings, so the crystal may be unstable against one.", "The values with spin–orbit coupling rest on a further run, with no atom moved. All the others leave it out.", "The hull is built from a list of measured and predicted phases of these elements, in the same method. Most of those were relaxed by a learned potential and then loosely by DFT, which in a few left the potential's cell as it was.", "In our tests the cohesive energies of 22 transition metals missed by 0.4 eV per atom on average, and a compound carries its elements' errors in proportion.", "The states at the Fermi level are averaged over about 0.1 eV.", "The formation energy is relative to fcc Sr (ferromagnetic in r²SCAN, unlike the real metal; the moments lower that metal by about 8 meV per Sr atom), fcc Ca and fcc Au.", "Our list of phases has no other structure of this formula, so none was compared."], "values": {"formation_energy_eV_per_atom": -0.701, "energy_above_hull_meV_per_atom": 16, "cohesive_energy_eV_per_atom": 3.2, "band_gap_eV": 0.0, "states_at_fermi_level_per_eV_per_atom": 0.7, "unenhanced_sommerfeld_coefficient_mJ_per_K2_per_mol_of_atoms": 1.65, "density_g_per_cm3": 6.61, "volume_Å3_per_atom": 30.6, "magnetic_order": "none", "formation_energy_with_spin_orbit_eV_per_atom": -0.704, "band_gap_with_spin_orbit_eV": 0.0, "states_at_fermi_level_with_spin_orbit_per_eV_per_atom": 0.7, "dimensions_of_bonding": 3, "is_polar": false, "nearest_neighbours_Å": {"Au–Au": 3.08, "Ca–Au": 3.21, "Sr–Au": 3.27}, "neighbours": {"Sr": "6 Au (2 at 3.27 and 4 at 3.34 Å), 4 Ca at 3.82 Å and 1 Sr at 3.82 Å", "Ca": "4 Au at 3.21 Å and 8 Sr at 3.82 Å [distorted cuboctahedron]", "Au": "1 Au at 3.08 Å, 2 Ca at 3.21 Å and 6 Sr (2 at 3.27 and 4 at 3.34 Å)"}, "lowest_mixture_of_other_formulas": [{"formula": "Sr2Ca3Au4", "space_group": "P2_1/c", "share_of_atoms": 0.6, "formation_energy_eV_per_atom": -0.801, "structure_is_from": "Alexandria"}, {"formula": "Sr2Au", "space_group": "Pbca", "share_of_atoms": 0.4, "formation_energy_eV_per_atom": -0.59, "structure_is_by_analogy": true}], "energy_above_that_mixture_meV_per_atom": 16}, "structure": {"cell": {"a": 8.223, "c": 4.525}, "sites": [["Sr", "4g", 0.1642, 0.6642, 0], ["Ca", "2b", 0, 0, 0.5], ["Au", "4h", 0.3675, 0.8675, 0.5]], "relaxed_in": "r²SCAN", "before_relaxation": {"source": "a calculated one from the Alexandria database", "space_group": "P4/mbm", "cell": {"a": 8.276, "c": 4.549}, "sites": [["Sr", "4g", 0.1639, 0.6639, 0], ["Ca", "2b", 0, 0, 0.5], ["Au", "4h", 0.3653, 0.8653, 0.5]]}}, "notes_on_the_results": {"notes": ["The relaxed crystal is itself among the listed phases, one from Alexandria.", "No lower state came from starting with parallel spins."]}, "run_times": {"relaxation_and_ground_state": ["The learned potential PET-MAD, first guess at the structure, which DFT may not use (10 atoms): 15 s on 4 vCPUs (AMD EPYC).", "r²SCAN single point, 5 runs (10 atoms): from 11 s (108 k-points, light settings) to 22 s (108 k-points, spin-polarised, light settings) on 4 vCPUs (AMD EPYC), summing to 91 s.", "r²SCAN relaxation (10 atoms, 160 k-points, 5 steps): 11 s on 16 vCPUs (AMD EPYC).", "r²SCAN single point with band energies (10 atoms, 160 k-points, bands at 84 k-points): 12 s on 16 vCPUs (AMD EPYC).", "r²SCAN single point with density of states (10 atoms, 64 k-points, 512-point k-mesh for the density of states): 19 s on 4 vCPUs (AMD EPYC).", "r²SCAN+SOC single point with density of states (10 atoms, 64 k-points, 512-point k-mesh for the density of states): 28 s on 16 vCPUs (AMD EPYC).", "Together these used 22 vCPU-minutes."]}}